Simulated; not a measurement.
{"formula": "BaHfS3", "space_group": "C2/m", "property": "Bader charges", "method": {"name": "r²SCAN+rVV10, with Bader's analysis of the density", "program": "our DFT code", "known_error": "In our tests on over 100 crystals, our DFT code's and VASP's mean charges of an element differed by 0.01 e in the median, and by about 0.3 e at most, in perchlorates, where our DFT code's match a calculation with all the electrons."}, "notes": ["A Bader charge is not an oxidation state: in a salt it's usually smaller, and in an alloy it also counts how the atoms share the space.", "Our own script averages the atoms' charges, and gives any maximum of the density on a bond between two like atoms of a non-metal or metalloid to those atoms.", "The values leave out spin–orbit coupling."], "caution": "The crystal's structure or ground state is in some doubt; see the notes after the results.", "structure": {"cell": {"a": 11.922, "b": 6.859, "c": 6.261, "beta": 100.09}, "sites": [["Ba", "4i", 0.3351, 0, 0.2646], ["Hf", "2a", 0, 0, 0], ["Hf", "2c", 0, 0, 0.5], ["S", "4i", 0.1699, 0, 0.8082], ["S", "8j", 0.0859, 0.2513, 0.2802]], "relaxed_in": "r²SCAN+rVV10", "starting_structure": "a calculated one from the Alexandria database"}, "values": {"mean_charges_e": {"Ba": 1.56, "Hf": 2.2, "S": -1.25}, "mean_basin_volumes_Å3": {"Ba": 27.2, "Hf": 11.9, "S": 29.0}}, "ground_state": {"method": "r²SCAN+rVV10", "program": "our DFT code", "energy_above_hull_meV_per_atom": 51, "magnetic_order": "none"}, "notes_on_the_results": {"notes": ["The remaining notes are on the crystal's structure and ground state.", "The crystal lies 51 meV per atom above another structure of this formula, one from the Materials Project in space group Pnma.", "At its size, the gap in r²SCAN+rVV10 is typically 20 to 40% too narrow, by our tests, and can be under half the real one."]}, "run_times": {"this_property": ["Our DFT code, r²SCAN+rVV10 single point with Bader charges (10 atoms, 180 k-points): 8 s on 16 vCPUs (AMD EPYC)."]}}